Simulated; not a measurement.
{"formula": "BaSrZn2", "space_group": "P4/mmm", "property": "electric field gradients and quadrupole couplings", "method": {"name": "r²SCAN", "program": "dft", "known_error": "In our tests on 74 crystals, 83 quadrupole couplings of various elements lay typically 10% from the measured ones, and within 25% four times in five, though small ones can be far off."}, "notes": ["The gradients are for atoms at rest. Vzz is the tensor's principal value of largest size. A coupling is the size of eQVzz/h, for the isotope's tabulated quadrupole moment Q (Stone, IAEA, INDC(NDS)-0833, 2021)."], "caution": "Some of these results are doubtful; see the notes after them.", "structure": {"cell": {"a": 3.983, "c": 7.948}, "sites": [["Ba", "1a", 0, 0, 0], ["Sr", "1b", 0, 0, 0.5], ["Zn", "2h", 0.5, 0.5, 0.2691]], "relaxed_in": "r²SCAN", "starting_structure": "a calculated one from the Alexandria database"}, "values": {"sites": {"Ba": {"Vzz_1e21_V_per_m2": -2.34, "asymmetry": 0.0, "isotope": "137Ba", "quadrupole_coupling_size_MHz": 13.3, "highest_NQR_line_MHz": 6.67}, "Sr": {"Vzz_1e21_V_per_m2": 1.42, "asymmetry": 0.0, "isotope": "87Sr", "quadrupole_coupling_size_MHz": 10.5, "highest_NQR_line_MHz": 1.75}, "Zn": {"Vzz_1e21_V_per_m2": -0.21, "asymmetry": 0.0, "Vzz_axis": "along c (towards a neighbouring Zn)", "isotope": "67Zn", "quadrupole_coupling_size_MHz": 0.608, "highest_NQR_line_MHz": 0.182}}}, "ground_state": {"method": "r²SCAN", "program": "dft", "energy_above_hull_meV_per_atom": 50, "magnetic_order": "none"}, "notes_on_the_results": {"notes": ["At Zn, a coarser mesh of k-points changes the gradient by 7%.", "At Ba and Sr, a coarser mesh of k-points may change the gradient by up to a quarter, or by 0.04 × 10²¹ V/m² where it is small.", "The remaining notes are on the crystal's structure and ground state.", "The crystal lies 50 meV per atom above another structure of this formula, one from Alexandria in space group R3m."]}, "run_times": {"this_property": ["r²SCAN single point with electric field gradients (4 atoms, 7,938 k-points): 21 s on 16 vCPUs (Intel Xeon).", "r²SCAN single point with electric field gradients (4 atoms, 3,150 k-points): 34 s on 4 vCPUs (Intel Xeon).", "Together these used 7.9 vCPU-minutes."]}}